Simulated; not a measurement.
{"formula": "CaCo(AsO4)(OH)", "space_group": "P2_12_12_1", "property": "a calculation that gave no result", "of": {"calculation": "magnetocrystalline anisotropy", "settings": {"functional": "r2SCAN", "self-consistent": false}}, "method": {"name": "magnetocrystalline anisotropy, for the crystal as relaxed in r²SCAN+U (U = 2.3 eV on Co)", "program": "dft"}, "notes": ["The remaining notes are on the crystal's structure and ground state.", "In our tests on oxides, the gap in r²SCAN with a U missed measured ones by 0.5 eV on average, and was about as often too wide as too narrow.", "r²SCAN+U can choose the wrong magnetic order, or give one to a crystal that really has none."], "structure": {"cell": {"a": 5.929, "b": 7.502, "c": 8.976}, "sites": [["Ca", "4a", 0.0235, 0.1299, 0.3296], ["Co", "4a", 0.2445, 0.2586, 0.9938], ["H", "4a", 0.0179, 0.9879, 0.0235], ["As", "4a", 0.0175, 0.6209, 0.821], ["O", "4a", 0.0057, 0.1024, 0.0746], ["O", "4a", 0.0105, 0.9457, 0.5584], ["O", "4a", 0.0921, 0.7894, 0.9362], ["O", "4a", 0.2316, 0.149, 0.7697], ["O", "4a", 0.2423, 0.6019, 0.7049]], "relaxed_in": "r²SCAN+U (U = 2.3 eV on Co)", "starting_structure": "a measured one from the Crystallography Open Database"}, "ground_state": {"method": "r²SCAN+U", "program": "dft", "energy_above_hull_meV_per_atom": 0, "magnetic_order": "antiferromagnetic"}, "notes_on_the_results": {"notes": ["The anisotropy is not settled, since the spins' response to spin–orbit coupling comes out unstable. An unstable response may be the method's fault, or the calculated collinear order may be no minimum."]}, "run_times": {"this_calculation": ["r²SCAN single point with force-theorem magnetic anisotropy, stopped by an error, 3 runs (36 atoms, 36 k-points, spin-polarised): 2.5 to 6.3 min each on 16 vCPUs, summing to 13 min."]}}